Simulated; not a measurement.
{"formula": "Ba2PdAuP2", "space_group": "P-6m2", "property": "electric field gradients and quadrupole couplings", "method": {"name": "r²SCAN+rVV10", "program": "dft", "known_error": "These runs use's own PAW data, which differ from the ground state's."}, "notes": ["The gradients are for atoms at rest. Vzz is the tensor's principal value of largest size. A coupling is the size of eQVzz/h, for the isotope's tabulated quadrupole moment Q (Stone, IAEA, INDC(NDS)-0833, 2021). A site's number counts its element's sites in the structure's order.", "Spin–orbit coupling is left out, which can move the gradients at and beside Au. In our tests it moved some heavy elements' by next to nothing, and Bi's in Bi₂Se₃ by over half."], "caution": "Some of these results are doubtful; see the notes after them.", "structure": {"cell": {"a": 4.291, "c": 9.301}, "sites": [["Ba", "2g", 0, 0, 0.2412], ["Pd", "1c", "1/3", "2/3", 0], ["Au", "1f", "2/3", "1/3", 0.5], ["P", "1d", "1/3", "2/3", 0.5], ["P", "1e", "2/3", "1/3", 0]], "relaxed_in": "r²SCAN+rVV10", "starting_structure": "a calculated one from the Open Quantum Materials Database"}, "values": {"sites": {"Ba": {"Vzz_1e21_V_per_m2": -7.86, "asymmetry": 0.0, "isotope": "137Ba", "quadrupole_coupling_size_MHz": 44.8, "highest_NQR_line_MHz": 22.4}, "Pd": {"Vzz_1e21_V_per_m2": null}, "Au": {"Vzz_1e21_V_per_m2": 50.2, "asymmetry": 0.0, "Vzz_axis": "along c", "isotope": "197Au", "quadrupole_coupling_size_MHz": 663, "highest_NQR_line_MHz": 332}, "P1": {"Vzz_1e21_V_per_m2": -7.87, "asymmetry": 0.0}, "P2": {"Vzz_1e21_V_per_m2": -5.98, "asymmetry": 0.0}}}, "ground_state": {"method": "r²SCAN+rVV10", "program": "dft", "energy_above_hull_meV_per_atom": 11, "magnetic_order": "none"}, "notes_on_the_results": {"notes": ["In 10²¹ V/m², Vzz comes out as +11.5 (asymmetry 0.00) at Pd. That isn't given as a value, since it's what is left of large parts that cancel, on which our codes have disagreed.", "By Löwdin's projections in the DFT code, Au's d orbitals hold 9.59 electrons, and dxy + dx²−y² − (dxz + dyz)/2 − dz² is −0.07, with z along the axis of Vzz. These counts move charge from anions to cations, so they compare only between sites with like neighbours, and to about 0.03 electron. A positive imbalance makes Vzz more positive, but uneven p orbitals, which aren't counted, often outweigh it.", "The gradient at Au is less sure than the known error says. Those of linear gold(I) were 11 to 38% too small, and those of square-planar gold(III) up to 1.9 mm/s off, most of all where the measured one is near zero.", "At Ba, P1 and P2, a coarser mesh of k-points may change the gradient by up to a quarter, or by 0.04 × 10²¹ V/m² where it is small."]}, "run_times": {"this_property": ["r²SCAN+rVV10 single point with electric field gradients (6 atoms, 3,249 k-points): 59 s on 4 vCPUs (Intel Xeon).", "r²SCAN+rVV10 single point with electric field gradients on a coarser k-mesh as a check (6 atoms, 1,575 k-points): 26 s on 4 vCPUs (Intel Xeon).", "r²SCAN+rVV10 single point (6 atoms, 864 k-points): 28 s on 4 vCPUs (AMD EPYC).", "Together these used 7.5 vCPU-minutes."]}}